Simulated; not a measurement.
{"formula": "TiTaMn2", "space_group": "Fm-3m", "property": "magnetic ground state among collinear orders", "method": {"name": "r²SCAN", "program": "dft", "known_error": "On metals of V to Ni other than oxides and halides in our tests, it told rightly whether a magnet has a net moment or is an antiferromagnet in 82 of 96, made strong magnets' net moments 14% too large on average, and gave moments to 13 of 22 that have no magnetic order. Its competing phases and elements may have used any of our builds. Put on one zero, their energies agreed within 0.13 meV per atom in nine of ten, but about one magnetic run in fifty ended in another state."}, "notes": ["The moments are spins alone, and a site's is that within a sphere whose radius is about 0.4 of its atom's shortest bond.", "The values with spin–orbit coupling rest on a further run, with no atom moved and the spins started along c. All the others leave it out.", "Moments that are too large can reverse the polarisation's sign, as they do in iron.", "In our tests r²SCAN made most magnetic metals' net moments too large, a few by over half. A weak moment can be several times too large, and even a large one may not be real."], "caution": "Some of these results are doubtful; see the notes after them.", "values": {"magnetic_order": "ferrimagnetic", "kind_of_order_is_decided_in_this_method": true, "net_moment_μB_per_formula_unit": 0.6, "magnetisation_T": 0.13, "site_moments_μB": {"Ti": -0.36, "Ta": -0.22, "Mn": 0.72}, "spin_polarisation_at_fermi_level_percent": -53, "with_spin_orbit": {"sizes_of_spin_moments_μB": {"Ti": 0.36, "Ta": 0.22, "Mn": 0.73}, "net_spin_moment_μB_per_formula_unit": 0.62}, "without_it_on_the_same_k_points": {"sizes_of_spin_moments_μB": {"Ti": 0.36, "Ta": 0.22, "Mn": 0.73}, "net_spin_moment_μB_per_formula_unit": 0.62}, "list_of_orders": [{"order": "parallel spins", "energy_meV_per_magnetic_atom": 0}, {"order": "no moments", "energy_meV_per_magnetic_atom": 19.8}]}, "structure": {"cell": {"a": 6.019}, "sites": [["Ti", "4a", 0, 0, 0], ["Ta", "4b", 0.5, 0.5, 0.5], ["Mn", "8c", 0.25, 0.25, 0.25]], "relaxed_in": "r²SCAN", "starting_structure": "a calculated one from the Open Quantum Materials Database"}, "ground_state": {"method": "r²SCAN", "program": "dft", "energy_above_hull_meV_per_atom": 4}, "notes_on_the_results": {"notes": ["By their coarse meshes of k-points, the list's energies can be several meV off.", "The polarisation is averaged over about 0.1 eV, and is negative since it favours the minority spin.", "Spins are opposed in all of the Mn–Ti pairs at 2.61 Å and in none of the Mn–Mn pairs at 3.01 Å.", "This is the lowest state found from 14 collinear starts. The list's distances and energies, per Ti or Mn atom, are from rougher runs with fewer k-points, on the structure relaxed from parallel spins."]}}